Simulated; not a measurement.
{"property": "capture of carriers at a defect's level", "host": "monoclinic ZrO₂", "formula": "ZrO2", "space_group": "P2_1/c", "defect": "Sn on a site of Zr", "symbol": "Sn_Zr", "level": "(+1/0)", "series": ["Capture at the levels of Sn_Zr in monoclinic ZrO₂", "Capture at the (+1/0) level of Sn_Zr in monoclinic ZrO₂, alone and with a neighbouring defect", "Capture at the (+1/0) level of defects on a site of Zr in monoclinic ZrO₂", "Capture at the (+1/0) level of Sn on a cation's site, in several hosts"], "method": "Every value is calculated by DFT, and not measured, in our plane-wave PAW DFT code. Each is under its method's name: the screened hybrid HSE06; DD-r²SCAN, which is r²SCAN with a share of 1/ε∞ = 0.206 of unscreened exact exchange; the middle-range hybrid HISS; or plain r²SCAN, whose gap is too narrow. The cell has 144 sites, on r²SCAN's lattice, with one mean-value k-point and smooth cutoffs centred on 510 eV (HSE06 and HISS) and 540 eV (DD-r²SCAN and r²SCAN). Each charge's start came from a search of many sites, shapes and spins in r²SCAN and HSE06. HSE06 relaxed those starts. To find two states that a downhill path joins, one charge's structure is then given the other charge and relaxed. Each method relaxed both states at those spins, and followed each along the line through the minima, with closed shells kept unpolarised. Lower electronic states were searched for at both minima's structures, and not at the other points. The points take a looser SCF tolerance than the default, which moved a test's energy by under 0.2 meV. Where the carrier leaves its orbital on the defect, the difference of the two curves is extended as a straight line. Levels have Kumagai and Oba's correction (Phys. Rev. B 89, 195205), and count from that method's own band edges. The ions beyond the cell are added, as a second vibration that a point charge displaces, to the relaxation energies, Huang–Rhys factors, light, barriers and cross-sections. Cross-sections follow Alkauskas, Yan and Van de Walle (Phys. Rev. B 90, 075202), on each method's anharmonic curves. All take HSE06's electron–phonon coupling with the bands within 26 meV of the edge, uncorrected for the cell's charge, and a point charge's Sommerfeld factor at HSE06's harmonic mean mass. That analysis is by our own code. There is no spin–orbit coupling, dispersion term, vibrational entropy or narrowing of the gap by vibrations.", "lab_check": {"result": "This kind missed most of the marks that were set before it was compared with measurements. Only its levels passed. The figures are HSE06's, mostly for Si, Ge and GaN, and no gate oxide or silicon nitride was checked.", "levels": "Passed in HSE06 and DD-r²SCAN, and missed in the other two. 55 of 57 were found, and missed by 0.13 eV on average (10% of the gap), and by up to 0.67. DD-r²SCAN's missed by 0.13, HISS's by 0.18 and r²SCAN's by 0.28. Differences within a host missed by 0.14 eV, which is 90% of their mean size, though those over 0.2 eV had the right sign in 93% of pairs. The only three in oxides (Ga₂O₃ and ZnO) were all about 0.4 eV too shallow (34 to 71% of their depth). HSE06's gaps of GaN and AlN are 8% too narrow, and the other hybrids' 5 to 16% too wide. Oxides' gaps may be further off.", "relaxation_energies": "Missed. 20 were too large by 0.17 eV on average (53% of the measured mean), as an offset and not a factor, and the other hybrids' were larger still. In GaN about 0.07 eV of that comes from how the measured ones are defined. Changes within a host were good to 28%, and those over 0.1 eV had the right sign in 96% of pairs. Ten phonon energies were 37% too low, largely as they leave out the ions beyond the cell.", "light": "Missed. All 16 energies were too low, by 0.45 eV on average (17%; DD-r²SCAN's missed by 12% and HISS's by 11%) and by up to 1.3 in ZnO, though changes over 0.2 eV within a host all had the right sign. Ten widths in GaN were within 11% on average, but their order was unreliable.", "cross_sections": "Missed badly. 30 of 44 got a value. The 16 that release under three times their relaxation energy were off by a median factor of 10, and by up to 10⁵. The other 14 were off by a median factor of about 6,000, and by up to 10¹⁰ or more, nearly all too low, as were all 7 at attractive centres.", "barriers": "Missed. The cross-sections' own had a value for only 11, which missed by 0.02 eV on average, or as much as their size. Of the 16 classical barriers on the curves, 8 were under 0.1 eV, and the rest were 0.12 to 2.3 eV. So a high barrier or a small cross-section here doesn't show that the real capture is slow."}, "known_error": "A random sample, of 69 levels of 25 defects, was repeated in HSE06 in a cell about twice as large, at one k-point. In gaps over 2 eV the levels moved by 0.3% of the gap on average, the relaxation energies by 1.5% of their mean and the barriers by 5% of theirs. In narrower gaps those were 1.3%, 7% and 27%, the last mostly in a few cases. Cross-sections typically moved under twofold, but at worst by over 10⁵ (in Ge). By the later, fuller set of those repeats, about one in nine distances between the minima, and one in seven Huang–Rhys factors, moved by 10% or more. Searching 26 crossings in all coordinates changed their barriers by about 20% of their mean, and lowered 5 by over 0.1 eV. In a small cell, VASP's HSE06 repeated 172 sums of the two relaxation energies to 0.3% of their mean in the wider gaps, and to 0.5% in the narrower. In one more it ended in another electronic state, and was 55% higher. A barrier that rests on an extended curve is rough. Searching 47 defects again, with three times the random moves, found a state that was over 0.1 eV lower at 5 of their 154 stable charges (3%), all in oxides.", "definitions": "Q is the mass-weighted distance along the straight line from the higher charge's minimum (x = 0) to the lower's (x = 1). A charge's relaxation energy is its energy at the other's structure above its own minimum. Its phonon energy is from the cell's curvature along Q about that minimum, and its Huang–Rhys factor counts the phonons in its relaxation. A barrier on the curves is the least classical energy at which the two states meet, with the carrier at its band's edge. Tunnelling or a crossing off the line can make a real activation energy far lower, and a repulsive centre's field adds to it. Marcus's is (released − λ)²/4λ, for the mean relaxation energy λ, where the two are within twofold. A capture is inverted if it releases more than the final charge's relaxation energy. Light's energies are vertical ones, between the level and that band's edge. They're given where they lie in the gap and both charges keep the carrier on the defect, and don't show that it glows. A width is at half height, for a Gaussian. It takes one vibration along the line for all those in the cell, and so is narrower than they would give wherever soft and stiff ones both take part. A cross-section is for direct capture by many phonons alone, into one final structure, and is the coefficient over √(3kT/m), with the density-of-states mass. It leaves out capture through excited or hydrogen-like states, other vibrations, Auger capture and light, so a real one can be far larger. The carrier is taken to be in its band, though many oxides trap holes by themselves. A host's atom between the sites, with an empty site beside it, has sometimes just swung aside by about 1 Å, with its bonds whole. A small v is a vacancy.", "notes_with_values_in_HSE06_unless_they_name_another_method": ["In this host HSE06 traps a hole with no defect, about 0.18 eV from its band's edge. So a defect binds one only by as much as its level is deeper than that.", "Some of these results are doubtful; see the notes after them."], "band_gap_eV": {"HSE06": 5.29, "DD-r²SCAN": 6.01, "HISS": 6.14, "r²SCAN": 4.15}, "level_above_valence_band_eV": {"HSE06": 0.28, "DD-r²SCAN": 0.69, "HISS": 0.78}, "distance_between_the_minima_u½Å": {"HSE06": 2.64, "DD-r²SCAN": 2.74, "HISS": 2.89}, "longest_move_of_an_atom_Å": {"HSE06": 0.16, "DD-r²SCAN": 0.17, "HISS": 0.18}, "part_of_each_relaxation_energy_from_ions_beyond_the_cell_eV": 0.27, "states": [{"charge": 1, "net_spin_μB": 1, "structure_in_HSE06": "One Sn lies on a 7-fold site of Zr, with 7 O at 2.03 to 2.40 Å.", "relaxation_is_a_rough_one_from_an_extended_curve_in": "HSE06, DD-r²SCAN and HISS", "relaxation_energy_eV": {"HSE06": 0.98, "DD-r²SCAN": 1.17, "HISS": 1.32}, "phonon_energy_meV": {"HSE06": 31, "DD-r²SCAN": 32, "HISS": 33}, "Huang_Rhys_factor": {"HSE06": 26.0, "DD-r²SCAN": 31.0, "HISS": 35.0}}, {"charge": 0, "net_spin_μB": 0, "structure_in_HSE06": "One Sn lies on a 7-fold site of Zr, with 7 O at 2.03 to 2.45 Å.", "relaxation_energy_eV": {"HSE06": 1.23, "DD-r²SCAN": 1.31, "HISS": 1.42}, "phonon_energy_meV": {"HSE06": 35, "DD-r²SCAN": 35, "HISS": 35}, "Huang_Rhys_factor": {"HSE06": 31.0, "DD-r²SCAN": 33.0, "HISS": 36.0}}], "electron_capture": {"reaction": "Sn_Zr(+1) + e⁻ → Sn_Zr(0)", "centre": "attractive", "energy_released_eV": {"HSE06": 5.01, "DD-r²SCAN": 5.32, "HISS": 5.36}, "barrier_on_the_curves_eV": {"HSE06": "over 2.5", "DD-r²SCAN": "over 2.5", "HISS": "over 2.5"}, "Marcus's_barrier_eV": {"HSE06": "over 2.5", "DD-r²SCAN": "over 2.5", "HISS": "over 2.5"}, "emitted_light_eV": {"HSE06": 3.78, "DD-r²SCAN": 4.02, "HISS": 3.93}, "its_width_at_0_K_eV": {"HSE06": 0.56, "DD-r²SCAN": 0.57, "HISS": 0.58}, "doubts_on_the_cross_section": "In HSE06 the capture releases over three times its relaxation energy, where one vibration gives far too little, and other routes usually take over. The coupling along the line is very weak, as it is where symmetry forbids it, so other vibrations, or a band just past the edge, may carry the capture. An attractive centre often captures much faster through its hydrogen-like states.", "direct_multiphonon_cross_section_at_300_K_cm²": {"HSE06": "under 1e-24", "DD-r²SCAN": "under 1e-24", "HISS": "under 1e-24"}, "in_HSE06": {"coupling_eV_per_u½Å": 0.002, "coupling_taken_at": "Sn_Zr(+1)", "Sommerfeld_factor_at_300_K": 9.7}}, "hole_capture": {"reaction": "Sn_Zr(0) + h⁺ → Sn_Zr(+1)", "centre": "neutral", "energy_released_eV": {"HSE06": 0.28, "DD-r²SCAN": 0.69, "HISS": 0.78}, "barrier_rests_on_an_extended_curve_in": "HSE06, DD-r²SCAN and HISS", "barrier_on_the_curves_eV": {"DD-r²SCAN": 0.05, "HISS": 0.06}, "Marcus's_barrier_eV": {"HSE06": 0.15, "DD-r²SCAN": 0.06, "HISS": 0.06}, "absorbed_light_that_frees_the_carrier_eV": {"HSE06": 1.51, "DD-r²SCAN": 1.99, "HISS": 2.2}, "doubts_on_the_cross_section": "A value over 1.3e-14 cm² passes what s-wave scattering allows at 300 K, so it only shows that the capture is very fast.", "direct_multiphonon_cross_section_at_300_K_cm²": {"HSE06": 9.1e-16, "DD-r²SCAN": 2.2e-14, "HISS": 1.7e-14}, "its_range_among_the_hybrids_in_decades": 1.4, "in_HSE06": {"coupling_eV_per_u½Å": 0.074, "coupling_taken_at": "Sn_Zr(+1)", "Sommerfeld_factor_at_300_K": 1.0, "coefficient_at_300_K_cm³_per_s": 5.8e-09, "cross_section_cm²": {"150 K": 1.6e-16, "450 K": 2.2e-15}, "its_activation_energy_near_300_K_eV": 0.06}}, "agreement_between_methods": {"the_level_lies": {"in the gap's lower half": "HSE06, DD-r²SCAN and HISS"}, "the_lower_barrier_on_the_curves_is": {"the hole's": "HSE06, DD-r²SCAN and HISS"}, "the_electron's_capture_is": {"inverted": "HSE06, DD-r²SCAN and HISS"}, "the_hole's_capture_is": {"not inverted": "HSE06, DD-r²SCAN and HISS"}, "range_of_λ_among_the_hybrids_as_percent_of_its_mean": 22}, "atoms_in_HSE06": {"orbital_that_takes_the_carrier": "By Löwdin's projections at x = 0.5 and one k-point, which can make like atoms differ, it has 57% on O6 (mostly p), 9% on O8 (mostly p) and 6% on O9 (mostly p), and 6% on the half of the atoms that is furthest from the defect.", "bonds_and_near_distances_that_change_most_Å_from_+1_to_0": ["Zr2–O6 2.220 → 2.086", "Zr1–O6 2.272 → 2.152", "O6–Sn1 2.166 → 2.048", "Zr2–O10 2.183 → 2.277", "Zr2–O11 2.082 → 2.174", "O5–Sn1 2.123 → 2.215"], "columns": "atom | place at x = 0, in Å from the defect's middle | move to x = 1, in Å | moments at x = 0 and 1, in μB | Bader charges likewise", "nearest_atoms": ["Sn1 | 0.00 0.00 0.00 | -0.08 0.08 0.03 | 0.01 0.00 | 2.62 2.61", "O1 | -1.77 -0.98 -0.20 | -0.01 -0.02 -0.03 | 0.02 0.00 | -1.32 -1.33", "O2 | 0.65 -1.32 1.46 | -0.02 0.04 0.00 | 0.00 0.00 | -1.36 -1.36", "O3 | 1.50 1.21 -0.85 | -0.02 0.01 0.01 | 0.00 0.00 | -1.37 -1.37", "O4 | -0.84 0.85 -1.74 | 0.01 -0.05 -0.08 | 0.04 0.00 | -1.32 -1.34", "O5 | 1.05 -1.44 -1.15 | -0.01 0.01 0.01 | 0.00 0.00 | -1.38 -1.38", "O6 | -1.29 1.52 0.85 | 0.09 0.08 -0.01 | 0.77 0.00 | -0.83 -1.33", "O7 | 1.06 1.22 1.77 | 0.08 0.02 0.04 | 0.00 0.00 | -1.37 -1.38", "Zr1 | -0.43 2.35 2.78 | -0.03 -0.06 -0.05 | 0.00 0.00 | 2.73 2.73", "O8 | -1.66 0.82 3.38 | -0.01 -0.01 0.09 | 0.08 0.00 | -1.30 -1.34", "Zr2 | -3.07 2.80 0.51 | 0.15 -0.07 0.01 | 0.00 0.00 | 2.72 2.73", "O9 | -1.73 4.14 -0.23 | -0.02 0.09 0.01 | 0.04 0.00 | -1.33 -1.34", "O10 | -4.11 3.81 -1.12 | 0.03 -0.02 -0.01 | 0.00 0.00 | -1.39 -1.39", "O11 | -4.55 3.88 1.50 | 0.04 -0.03 -0.01 | 0.00 0.00 | -1.38 -1.39"]}, "curves_in_HSE06": {"columns": "x | Q in u½Å | the cell's energy in eV above its own minimum, of Sn_Zr(+1) | of Sn_Zr(0). Brackets mark a point that the curve leaves out, as one charge's electrons are changing their state there or before it, and a dash one that wasn't obtained.", "points": ["-1.74 | -4.59 | 2.600 | 6.651", "-1.28 | -3.38 | 1.401 | 4.700", "-0.85 | -2.24 | 0.606 | 3.138", "-0.44 | -1.15 | 0.157 | 1.931", "0.00 | 0.00 | 0.000 | 0.956", "0.25 | 0.66 | 0.048 | 0.544", "0.50 | 1.32 | 0.174 | 0.245", "0.75 | 1.98 | (0.305) | 0.062", "1.00 | 2.64 | (0.319) | 0.000", "1.38 | 3.64 | (0.452) | 0.146", "1.76 | 4.66 | (0.886) | 0.608", "2.15 | 5.67 | (1.654) | 1.408", "2.55 | 6.72 | (2.819) | 2.609"]}, "host_crystal": {"primitive_cell_Å": ["5.1534 0.0000 -0.0098", "0.0000 5.2249 0.0000", "-0.8617 0.0000 5.2606"], "supercell_matrix": [[-1, -2, -1], [1, -2, 1], [-2, 1, 1]], "nearest_image_Å": 12.5, "means_over_directions_in_r²SCAN": {"optical_permittivity": 4.86, "static_permittivity": 20.1, "mean_longitudinal_optical_phonon_meV": 87}, "masses_of_one_band_and_valley_in_HSE06": {"electron": {"density_of_states": 3.1, "harmonic_mean": 1.4}, "hole": {"density_of_states": 3.3, "harmonic_mean": 2.6}}}, "notes_on_the_results": {"notes_with_values_in_HSE06_unless_they_name_another_method": ["In DD-r²SCAN the carrier changes its orbital on the defect between the minima. The curves keep to one orbital, so barriers beyond that change are less sure.", "In r²SCAN a carrier spread over the cell on relaxing, so there are no values.", "With no defect, this host traps two holes in HSE06 as an O–O bond, and this level is little deeper than that, if at all. "]}, "run_times": ["HSE06 relaxation and search for lower electronic states in our DFT code, 3 runs (144 atoms): 23 to 29 s each on one H100.", "HSE06 in our DFT code: both charges' relaxations, the points of both curves, and the searches for lower electronic states (144 atoms): 205 s on one H100.", "HSE06 relaxation of the perfect supercell, and band edges in the primitive cell, in our DFT code (144 atoms): 16 s on one H200.", "HSE06 electron–phonon couplings with the band edges in our DFT code (144 atoms): 98 s on one H100.", "DD-r²SCAN in our DFT code: both charges' relaxations, the points of both curves, and the searches for lower electronic states (144 atoms): 253 s on one H100.", "DD-r²SCAN relaxation of the perfect supercell, and band edges in the primitive cell, in our DFT code (144 atoms): 24 s on one H200.", "HISS in our DFT code: both charges' relaxations, the points of both curves, and the searches for lower electronic states (144 atoms): 312 s on one H100.", "HISS relaxation of the perfect supercell, and band edges in the primitive cell, in our DFT code (144 atoms): 33 s on one H200.", "r²SCAN in our DFT code: both charges' relaxations, the points of both curves, and the searches for lower electronic states (144 atoms): 710 s on 32 vCPUs (AMD EPYC 9755).", "r²SCAN relaxation of the perfect supercell, and band edges in the primitive cell, in our DFT code (144 atoms): 12 s on 32 vCPUs (AMD EPYC)."]}